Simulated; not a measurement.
{"formula": "ScRu2Sb", "space_group": "Fm-3m", "property": "plasma frequency and Fermi velocity", "method": {"name": "r²SCAN", "program": "The DFT code and BoltzTraP2 26.3.1", "known_error": "In our tests on 28 metals, its plasma frequencies missed the measured ones by 13% in the median and were mostly too high, most of all in the magnets Fe and FeSn, at 1.7 and 2.6 times the measured."}, "notes": ["BoltzTraP2 interpolated the bands from 4735 irreducible k-points. The sums over the Fermi surface are at 300 K, without spin–orbit coupling. The plasma frequency is Drude's, unscreened. All electrons are taken to have one mean free path λ, which isn't calculated. Correlations that make electrons heavier are left out."], "caution": "Some of these results are doubtful; see the notes after them.", "values": {"plasma_frequency_eV": 0.8, "rms_fermi_velocity_1e5_m_per_s": 3.18, "resistivity_times_mean_free_path_1e-16_ohm_m2": 351}, "structure": {"cell": {"a": 6.345}, "sites": [["Sc", "4a", 0, 0, 0], ["Ru", "8c", 0.25, 0.25, 0.25], ["Sb", "4b", 0.5, 0.5, 0.5]], "relaxed_in": "r²SCAN", "starting_structure": "a calculated one from the Materials Project"}, "ground_state": {"method": "r²SCAN", "program": "dft", "energy_above_hull_meV_per_atom": 0, "magnetic_order": "none"}, "notes_on_the_results": {"notes": ["On their own k-mesh, these sums have 0.039 states per eV and atom at the Fermi level.", "In this method it has few carriers, whose number rests on a slight overlap of the bands, so these figures are only rough.", "The remaining notes are on the crystal's structure and ground state.", "The ground state's bands, in r²SCAN, touch or overlap only slightly, and that functional can close a real gap."]}, "run_times": {"this_property": ["r²SCAN single point with band energies, 9 runs (4 atoms, 9×9×9 k-mesh): from 6 s (bands at 56 k-points) to 13 s (bands at 320 k-points) on 4 vCPUs (AMD EPYC), summing to 93 s.", "r²SCAN single point with band energies, 3 runs (4 atoms, 9×9×9 k-mesh): from 11 s (bands at 1,771 k-points) to 15 s (bands at 2,367 k-points) on 16 vCPUs (AMD EPYC), summing to 39 s.", "BoltzTraP2, band interpolation and Boltzmann transport, 5 runs (4 atoms, 5 bands): from 7 s (286 irreducible k-points) to 51 s (1,771 irreducible k-points) on 4 vCPUs (Intel Xeon), summing to 88 s.", "BoltzTraP2, band interpolation and Boltzmann transport (4 atoms, 5 bands, 4,735 irreducible k-points): 3.5 min on 32 vCPUs (Intel Xeon).", "Together these used 2.2 vCPU-hours."]}}